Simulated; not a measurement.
{"material": "amorphous SiO₂/largely crystalline HfO₂ with an oxide layer of 75% Zr and 25% Ce", "family": "dipole layers between amorphous silica and largely crystalline hafnia", "design": {"dopant": "Ce", "codopant": "Zr", "share": 75}, "added_cations_1e14_per_cm2": {"Ce": 1.81, "Zr": 5.44}, "method": "Learned potentials made this structure. NEP89 quenched the two films, and PET-MAD relaxed them, and then, with every mass set to 25 u, melted the middle of the stack at 5000 K, held it at 3200 K for 4.5 ps, cooled it to 1400 K in 9 ps and then to 100 K, and relaxed it. r²SCAN at 500 eV (PAW, Γ point, dipole correction) then relaxed it for up to 12 steps, towards 0.12 eV/Å. Atoms tagged 0 stayed where the potentials put them, and those tagged 2 moved as one body. The undoped stacks' and crystalline oxides' values were calculated beforehand in the DFT code, with the same PAW files. A threshold shift is the vacuum step of a blank, which is the same stack with a layer of HfO₂, less this stack's.", "check_against_measurements": "This method missed its check: for six elements, differences between mean shifts were 0.32 V off, where 0.25 was allowed and predicting no change gives 0.44. That supports a large change's direction, and not its size. The other quantities are unchecked. No measured shift was compared for Ce. No measured shift was compared for Zr.", "limits": "There is no silicon channel, gate metal or fixed charge, and the layer was put at the interface by hand. The potentials have no explicit long-range electrostatics. PET-MAD's energies favour large dipoles more than r²SCAN's do, so it probably exaggerates differences between layers. The slab's free faces can set its gap. The melt's height is fixed by an assumed volume for each oxide, which the added thickness mostly repeats.", "note": "This is one small glass. Its step scatters from glass to glass by 0.6 to 1.2 V, depending on the layer, so only the mean of many is a prediction. A state's shares are as the DFT code divides it among the atoms, and another division would give other shares.", "zero_of_the_shifts": "The blank only adds HfO₂ to HfO₂, which should shift nothing, yet its vacuum step lies 0.26 ± 0.05 V from that of the stack with no layer, for an unknown cause. So the zero of these shifts is unsure by about that much, and those from the blank were mostly more negative than the measured ones.", "threshold_shift_of_all_cells_V": {"mean": -0.289, "standard_error": 0.06, "cells": 124, "mean_from_the_stack_with_no_layer": -0.02}, "r2SCAN": {"vacuum_step_hafnia_less_silica_eV": -1.326, "slab_gap_eV": 1.411, "highest_filled_state_shares": {"Si": 0.0, "O": 0.95, "Hf": 0.05, "Zr": 0.0, "Ce": 0.0}, "lowest_empty_state_shares": {"Si": 0.0, "O": 0.03, "Hf": 0.0, "Zr": 0.0, "Ce": 0.96}, "threshold_shift_V": 0.474, "largest_force_left_eV_per_angstrom": 0.037, "dopants": {"Ce": {"effective_coordination_number": 5.62, "oxygen_bond_angstrom": 2.271, "share_of_its_oxygens_on_Si": 0.33, "share_of_its_oxygens_on_Hf": 0.67}, "Zr": {"effective_coordination_number": 5.15, "oxygen_bond_angstrom": 2.07, "share_of_its_oxygens_on_Si": 0.23, "share_of_its_oxygens_on_Hf": 0.69}}, "Si_O_Si_bridges": 44, "oxygens_on_one_Si": 8, "O_O_bonds": 0}, "structure_from_the_learned_potentials": {"cell_angstrom": [10.5, 10.5, 29.0], "elements": "Si O Si O O O O O O Si O O O O Si Si O Si O Si O O O O Si O Si Si O O Si O O Si Si Si O O O Si O Si O O O Si Si Si Si O O O O O O O O O O O Si Si O O Si O O Si O O O O O O O Hf Hf O O Hf O O O Hf O O Hf O Hf O O Hf O Hf O O Hf Hf O O Hf O O Hf O O O O Hf Hf Hf O O O O O Hf O Hf O O O O O O O O Hf Hf O O O Hf Hf Hf O O O O O O Hf Hf O O O O O O Zr O O O Zr O O Ce O O O Ce O Zr Zr Zr O Zr O", "tags": "000101000011010100011110011110011111011001010010000110010001110111100011112121111121212121212111112212112121222211122122222112111221221212221222111111111111111111111111", "positions_angstrom": [[9.522, 5.212, 6.364], [1.116, 10.161, 7.574], [8.882, 2.516, 6.357], [0.441, 8.533, 12.854], [2.77, 6.05, 5.531], [8.427, 3.005, 12.536], [8.828, 3.955, 5.58], [6.67, 3.954, 8.93], [2.35, 8.626, 5.649], [1.227, 9.735, 5.985], [3.226, 4.758, 14.261], [8.923, 7.01, 10.177], [7.623, 1.512, 6.09], [4.663, 8.206, 10.096], [9.323, 7.994, 6.303], [3.385, 4.387, 9.113], [2.025, 3.406, 5.269], [4.542, 7.228, 8.814], [2.175, 1.933, 7.32], [3.121, 0.22, 10.893], [8.51, 1.094, 10.633], [0.795, 1.759, 9.549], [2.549, 1.64, 11.472], [5.944, 7.46, 7.996], [6.15, 8.318, 6.616], [4.703, 0.065, 11.226], [8.553, 5.801, 11.174], [10.048, 7.919, 9.461], [2.92, 0.284, 9.286], [8.635, 5.38, 7.731], [1.447, 2.0, 5.862], [6.974, 9.503, 10.265], [6.316, 2.355, 10.903], [5.578, 9.193, 11.007], [9.813, 3.843, 12.753], [1.486, 2.667, 10.746], [1.71, 0.561, 5.142], [4.293, 3.087, 9.402], [1.994, 6.992, 15.099], [3.375, 7.465, 6.1], [9.518, 6.581, 5.521], [7.599, 1.843, 11.767], [7.717, 8.217, 6.196], [4.202, 5.757, 9.451], [3.365, 7.484, 7.725], [2.111, 4.739, 6.245], [1.54, 8.062, 11.77], [8.258, 4.146, 8.707], [6.875, 0.624, 7.256], [3.033, 4.495, 7.541], [9.944, 7.774, 7.81], [7.057, 0.838, 12.918], [0.443, 3.115, 11.86], [5.924, 9.937, 6.708], [8.842, 2.826, 7.955], [9.667, 9.446, 9.84], [4.935, 7.755, 5.644], [0.576, 4.932, 6.743], [10.242, 9.147, 5.615], [0.938, 7.598, 10.288], [8.296, 10.272, 9.72], [5.831, 2.671, 9.392], [5.98, 1.523, 8.248], [7.18, 6.161, 11.947], [3.002, 6.327, 13.947], [8.741, 4.47, 10.207], [5.832, 8.649, 12.508], [1.67, 0.915, 8.472], [10.326, 1.927, 5.985], [8.086, 10.448, 8.101], [2.109, 4.03, 10.072], [2.457, 6.846, 12.479], [9.839, 4.181, 18.968], [1.307, 6.288, 20.203], [1.364, 4.64, 23.854], [1.091, 10.287, 18.302], [8.369, 6.085, 22.324], [4.764, 3.41, 19.962], [8.376, 1.46, 20.125], [10.219, 7.612, 19.551], [7.064, 8.401, 14.903], [3.326, 3.323, 17.745], [6.612, 2.249, 21.848], [10.185, 2.42, 19.692], [1.357, 2.196, 23.791], [1.456, 8.787, 19.655], [3.112, 3.492, 23.43], [8.386, 6.816, 20.077], [6.614, 3.499, 23.434], [3.543, 8.401, 17.88], [4.867, 9.89, 23.851], [3.12, 2.135, 19.624], [10.11, 7.492, 21.833], [3.121, 7.484, 19.665], [4.871, 0.898, 20.2], [1.268, 0.98, 20.143], [6.499, 2.199, 19.756], [7.372, 5.102, 16.76], [6.617, 10.219, 22.037], [8.37, 9.897, 23.848], [6.494, 7.446, 19.641], [3.117, 4.963, 22.039], [3.071, 0.547, 18.319], [4.87, 9.972, 18.388], [10.113, 10.218, 22.027], [4.868, 6.191, 20.197], [3.112, 2.242, 21.843], [0.802, 4.489, 16.573], [4.867, 0.833, 22.328], [10.117, 8.746, 23.417], [1.364, 0.83, 22.316], [10.105, 2.246, 21.837], [0.077, 1.563, 17.811], [5.461, 4.192, 16.469], [7.203, 5.571, 14.839], [8.365, 2.204, 23.8], [4.867, 6.081, 22.327], [3.085, 5.876, 18.356], [3.118, 8.744, 23.421], [6.627, 7.497, 21.842], [3.12, 7.49, 21.838], [3.119, 10.215, 22.03], [4.861, 4.642, 23.859], [9.644, 5.424, 12.334], [6.8, 8.882, 18.209], [1.366, 7.449, 23.786], [4.849, 8.71, 19.969], [1.219, 4.91, 18.507], [8.213, 8.913, 16.638], [8.376, 7.453, 23.799], [6.616, 4.97, 22.045], [6.9, 3.572, 18.37], [8.364, 0.837, 22.322], [1.366, 6.076, 22.32], [3.257, 8.59, 15.861], [4.86, 2.199, 23.804], [8.404, 3.322, 16.247], [4.872, 7.45, 23.797], [8.366, 4.647, 23.855], [10.115, 4.963, 22.034], [9.7, 9.196, 18.29], [6.622, 8.747, 23.427], [10.112, 3.493, 23.426], [1.368, 9.89, 23.841], [4.89, 9.74, 16.209], [8.486, 6.8, 16.828], [7.536, 0.318, 15.942], [2.789, 9.7, 14.296], [1.596, 3.442, 19.851], [0.744, 9.739, 14.488], [0.361, 6.7, 17.874], [6.216, 6.188, 18.064], [10.25, 3.961, 14.297], [6.414, 6.929, 13.683], [10.284, 0.932, 14.679], [2.406, 9.403, 11.467], [5.861, 10.303, 14.281], [9.858, 8.495, 15.442], [5.198, 1.927, 15.18], [6.11, 1.116, 18.073], [10.378, 6.3, 15.69], [4.401, 7.109, 14.395], [3.648, 3.257, 15.63], [0.07, 2.555, 15.8], [4.775, 4.743, 18.479], [2.025, 2.228, 15.513], [6.776, 2.144, 16.498], [1.531, 9.523, 16.493]]}, "structure_after_r2SCAN": {"cell_angstrom": [10.5, 10.5, 29.0], "elements": "Si O Si O O O O O O Si O O O O Si Si O Si O Si O O O O Si O Si Si O O Si O O Si Si Si O O O Si O Si O O O Si Si Si Si O O O O O O O O O O O Si Si O O Si O O Si O O O O O O O Hf Hf O O Hf O O O Hf O O Hf O Hf O O Hf O Hf O O Hf Hf O O Hf O O Hf O O O O Hf Hf Hf O O O O O Hf O Hf O O O O O O O O Hf Hf O O O Hf Hf Hf O O O O O O Hf Hf O O O O O O Zr O O O Zr O O Ce O O O Ce O Zr Zr Zr O Zr O", "tags": "000101000011010100011110011110011111011001010010000110010001110111100011112121111121212121212111112212112121222211122122222112111221221212221222111111111111111111111111", "positions_angstrom": [[9.522, 5.212, 6.364], [1.116, 10.161, 7.574], [8.882, 2.516, 6.357], [0.358, 8.377, 12.67], [2.77, 6.05, 5.531], [8.331, 3.012, 12.457], [8.828, 3.955, 5.58], [6.67, 3.954, 8.93], [2.35, 8.626, 5.649], [1.227, 9.735, 5.985], [3.143, 4.586, 13.962], [8.884, 7.028, 10.153], [7.623, 1.512, 6.09], [4.597, 8.26, 10.038], [9.323, 7.994, 6.303], [3.374, 4.395, 9.111], [2.025, 3.406, 5.269], [4.542, 7.228, 8.814], [2.175, 1.933, 7.32], [3.073, 0.206, 10.885], [8.49, 1.109, 10.589], [0.773, 1.745, 9.532], [2.493, 1.621, 11.474], [5.944, 7.46, 7.996], [6.15, 8.318, 6.616], [4.643, 0.03, 11.296], [8.512, 5.798, 11.107], [10.022, 7.914, 9.434], [2.946, 0.322, 9.276], [8.635, 5.38, 7.731], [1.447, 2.0, 5.862], [6.928, 9.539, 10.224], [6.252, 2.319, 10.884], [5.54, 9.195, 10.95], [9.718, 3.832, 12.649], [1.456, 2.662, 10.72], [1.71, 0.561, 5.142], [4.281, 3.097, 9.379], [1.892, 6.79, 14.855], [3.375, 7.465, 6.1], [9.518, 6.581, 5.521], [7.545, 1.805, 11.722], [7.717, 8.217, 6.196], [4.2, 5.763, 9.463], [3.365, 7.484, 7.725], [2.111, 4.739, 6.245], [1.515, 7.986, 11.623], [8.258, 4.146, 8.707], [6.875, 0.624, 7.256], [3.033, 4.495, 7.541], [9.944, 7.774, 7.81], [7.054, 0.758, 12.845], [0.373, 3.12, 11.789], [5.924, 9.937, 6.708], [8.842, 2.826, 7.955], [9.648, 9.432, 9.861], [4.935, 7.755, 5.644], [0.576, 4.932, 6.743], [10.242, 9.147, 5.615], [0.94, 7.532, 10.146], [8.288, 10.27, 9.708], [5.812, 2.676, 9.373], [5.98, 1.523, 8.248], [7.08, 6.07, 11.777], [2.92, 6.161, 13.714], [8.787, 4.463, 10.182], [5.795, 8.539, 12.395], [1.67, 0.915, 8.472], [10.326, 1.927, 5.985], [8.086, 10.448, 8.101], [2.098, 4.022, 10.066], [2.433, 6.748, 12.261], [9.72, 3.972, 18.627], [1.168, 6.064, 19.895], [1.217, 4.41, 23.542], [0.961, 10.066, 18.047], [8.222, 5.855, 22.011], [4.629, 3.193, 19.675], [8.233, 1.254, 19.807], [10.077, 7.387, 19.258], [6.931, 8.215, 14.737], [3.187, 3.134, 17.476], [6.465, 2.019, 21.536], [10.038, 2.217, 19.386], [1.21, 1.966, 23.479], [1.311, 8.563, 19.379], [2.966, 3.262, 23.118], [8.24, 6.591, 19.756], [6.467, 3.269, 23.122], [3.377, 8.237, 17.617], [4.72, 9.66, 23.538], [2.985, 1.93, 19.326], [9.964, 7.262, 21.52], [2.982, 7.277, 19.373], [4.733, 0.674, 19.89], [1.12, 0.765, 19.837], [6.357, 1.996, 19.458], [7.274, 4.91, 16.542], [6.47, 9.989, 21.725], [8.223, 9.667, 23.536], [6.35, 7.237, 19.348], [2.97, 4.733, 21.726], [2.929, 0.355, 18.019], [4.735, 9.775, 18.129], [9.966, 9.988, 21.714], [4.734, 5.966, 19.892], [2.965, 2.012, 21.53], [0.768, 4.306, 16.303], [4.72, 0.603, 22.016], [9.97, 8.516, 23.104], [1.218, 0.6, 22.003], [9.958, 2.016, 21.524], [-0.062, 1.343, 17.524], [5.35, 3.988, 16.197], [7.111, 5.382, 14.624], [8.218, 1.974, 23.488], [4.72, 5.851, 22.015], [2.972, 5.689, 18.052], [2.971, 8.514, 23.108], [6.48, 7.267, 21.529], [2.973, 7.26, 21.526], [2.972, 9.985, 21.718], [4.714, 4.412, 23.546], [9.562, 5.439, 12.313], [6.662, 8.701, 17.952], [1.219, 7.219, 23.474], [4.703, 8.492, 19.692], [1.133, 4.69, 18.234], [8.089, 8.736, 16.41], [8.229, 7.223, 23.486], [6.469, 4.74, 21.732], [6.78, 3.4, 18.114], [8.218, 0.607, 22.01], [1.219, 5.846, 22.007], [3.12, 8.414, 15.605], [4.713, 1.969, 23.492], [8.303, 3.125, 16.01], [4.725, 7.22, 23.484], [8.219, 4.417, 23.543], [9.968, 4.734, 21.722], [9.567, 8.987, 18.031], [6.475, 8.517, 23.114], [9.965, 3.263, 23.114], [1.221, 9.66, 23.529], [4.757, 9.548, 15.954], [8.398, 6.602, 16.596], [7.416, 0.136, 15.722], [2.657, 9.545, 14.066], [1.452, 3.219, 19.57], [0.604, 9.62, 14.269], [0.266, 6.496, 17.572], [6.064, 6.009, 17.756], [10.142, 3.914, 14.187], [6.297, 6.754, 13.523], [10.149, 0.827, 14.411], [2.321, 9.372, 11.356], [5.748, 10.15, 14.085], [9.717, 8.334, 15.18], [5.053, 1.725, 14.929], [5.948, 0.945, 17.775], [10.277, 6.134, 15.443], [4.295, 6.952, 14.205], [3.517, 3.073, 15.354], [-0.055, 2.392, 15.601], [4.648, 4.535, 18.2], [1.906, 2.043, 15.24], [6.651, 1.974, 16.23], [1.374, 9.311, 16.227]]}, "run_times": ["melt and quench of 2 cells with the learned potential PET-MAD, 64 runs (168 atoms): 2,177 to 7,781 s each on 4 vCPUs (AMD EPYC, Intel Xeon).", "r²SCAN relaxation, 128 runs (168 atoms): 385 to 3,536 s each on 16 vCPUs (AMD EPYC, Intel Xeon).", "HSE06 single point, 4 runs (168 atoms): 550 to 2,776 s each on 16 vCPUs (AMD EPYC, Intel Xeon)."]}